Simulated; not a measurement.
{"formula": "C16H11N3O2", "space_group": "P-1", "property": "refractive index and optical absorption", "method": {"name": "r²SCAN+rVV10 by independent particles, moved to HSE06's gap, without excitons, local fields, phonons or spin–orbit coupling", "program": "dft", "known_error": "In our tests on three crystals of molecules or rare-gas atoms the refractive index was 6 to 9% too high, partly because their relaxed cells are denser than the measured ones."}, "notes": ["Local fields, which are strong in a molecule or a molecular ion, would lower the index most along its bonds, and can halve the birefringence, though they hardly changed a carbonate's.", "The onsets rest on HSE06's gap, which is too narrow in such crystals, and leave out excitons, which lower a real edge and so take back much of that error, or reverse it. In our two tests, that gap lay 0.3 and 0.4 eV above the measured edge of absorption."], "caution": "Some of these results are doubtful; see the notes after them.", "values": {"refractive_index_at_long_wavelengths": 1.92, "electronic_permittivity": 3.69, "refractive_index_at_589_nm": 2.07, "refractive_index_at_589_nm_by_polarisation": {"at 18° from a": 1.61, "at 23° from b": 2.03, "at 12° from c": 2.48}, "birefringence_at_long_wavelengths": 0.646, "birefringence_at_589_nm": 0.866, "abbe_number": null, "onset_of_direct_absorption_at_1_per_μm_eV": 2.83, "onset_above_band_gap_eV": 0.79, "onset_of_direct_absorption_at_10_per_μm_eV": 3.22, "direct_absorption_at_589_nm_per_μm": 0.43, "efficiency_of_an_ideal_solar_cell_0.5_μm_thick_by_direct_absorption_percent": 9.2}, "structure": {"cell": {"a": 3.71, "b": 10.851, "c": 15.606, "alpha": 77.89, "beta": 85.62, "gamma": 88.96}, "sites": [["C", "2i", 0.0099, 0.1138, 0.3639], ["C", "2i", 0.0351, 0.1484, 0.0785], ["C", "2i", 0.0464, 0.2343, 0.2157], ["C", "2i", 0.0452, 0.8769, 0.7241], ["C", "2i", 0.0981, 0.8026, 0.0099], ["C", "2i", 0.1478, 0.2161, 0.3921], ["C", "2i", 0.1574, 0.6484, 0.9289], ["C", "2i", 0.1928, 0.3357, 0.2433], ["C", "2i", 0.2062, 0.6838, 0.0145], ["C", "2i", 0.2253, 0.3909, 0.6341], ["C", "2i", 0.2412, 0.3268, 0.3312], ["C", "2i", 0.2768, 0.3824, 0.7224], ["C", "2i", 0.3053, 0.2872, 0.596], ["C", "2i", 0.4188, 0.2727, 0.7712], ["C", "2i", 0.455, 0.1778, 0.6448], ["C", "2i", 0.4873, 0.8289, 0.2679], ["H", "2i", 0.061, 0.9718, 0.588], ["H", "2i", 0.0945, 0.8609, 0.0583], ["H", "2i", 0.117, 0.4753, 0.5938], ["H", "2i", 0.1617, 0.9547, 0.7457], ["H", "2i", 0.2085, 0.4613, 0.7532], ["H", "2i", 0.2725, 0.4201, 0.1959], ["H", "2i", 0.3157, 0.6171, 0.0676], ["H", "2i", 0.3582, 0.404, 0.3536], ["H", "2i", 0.3657, 0.9121, 0.2298], ["H", "2i", 0.4619, 0.2666, 0.8399], ["H", "2i", 0.4688, 0.8991, 0.3874], ["O", "2i", 0.1723, 0.047, 0.1052], ["O", "2i", 0.2297, 0.5486, 0.9085], ["N", "2i", 0.0136, 0.7547, 0.8743], ["N", "2i", 0.197, 0.1998, 0.4824], ["N", "2i", 0.2335, 0.3016, 0.5074]], "relaxed_in": "r²SCAN+rVV10", "starting_structure": "a measured one from the Crystallography Open Database"}, "ground_state": {"method": "r²SCAN+rVV10", "program": "dft", "energy_above_hull_meV_per_atom": 285, "magnetic_order": "none"}, "notes_on_the_results": {"notes": ["Every transition is moved up by 0.92 eV, which makes the least direct gap 2.10 eV, as in HSE06. The band gap in HSE06 is 2.04 eV, and without phonons nothing is absorbed between the two.", "The transition across r²SCAN+rVV10's least direct gap, at Γ, is forbidden or nearly so: its Kane energy 2|p|²/m is under 0.01 eV. The first transition at that point whose mean Kane energy is 1 eV or more lies 1.26 eV higher.", "Direct absorption that is under 1 per μm, but can still matter in a thick piece, begins at the least direct gap of 2.10 eV.", "Some polarisation reaches 1 per μm at 2.11 eV, but from 2.21 to 2.42 eV none does, and only at 3.66 eV do they all. The first polarisation lies nearly perpendicular to the ab plane and the last at 23° from a, 76° apart. In between, the strongest absorption falls back to 0.15 per μm, at 2.35 eV.", "Up to 9 eV, the mean ε₂, smoothed by 0.1 eV, has 7 peaks, of which the lowest in energy and the most prominent are 2.7 at 3.3 eV, 8.8 at 3.8 eV, 3.0 at 5.6 eV and 6.2 at 6.4 eV.", "Light of 589 nm lies above the direct gap, so the index there is the real part of a complex one, which we haven't tested and which can change fast with the wavelength. The mean index rises by 0.1180 from 656 to 486 nm, for an Abbe number of 9.1, which doesn't count, since the crystal absorbs at or near those wavelengths.", "Sunlight (AM1.5G) offers 13.6 mA/cm² above the band gap of 2.04 eV, of which a film 500 nm thick on a mirror, with no reflection at its front, absorbs 5.8 by direct transitions. With only the radiative loss of a perfect absorber with that gap, a film's efficiency would be 9.2%.", "A weaker band lies below the main absorption, and the onset at 1 per μm may be either's.", "The remaining notes are on the crystal's structure and ground state.", "Its volume ends 6% smaller than in the measured structure from which it began. The calculation leaves out thermal and zero-point expansion.", "In our tests on crystals of molecules, so narrow a gap in r²SCAN+rVV10 was typically 25 to 40% narrower than HSE06's, which may itself be too narrow."]}, "run_times": {"this_property": ["HSE06 single point with band energies (64 atoms, 20 k-points, bands at 6 k-points): 86 s on 32 vCPUs (Intel Xeon).", "r²SCAN+rVV10 single point with independent-particle optics (64 atoms, 32 k-points, 253 bands, k·p interpolation between the k-points): 32 s on 16 vCPUs (AMD EPYC).", "r²SCAN+rVV10 single point with independent-particle optics (64 atoms, 32 k-points, 1 k-point for the optics, 76 empty bands): 26 s on 16 vCPUs (AMD EPYC).", "Together these used 61 vCPU-minutes."]}}